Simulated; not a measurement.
{"material": "amorphous Zn₇₇In₁₃W₁₀ oxide", "family": "amorphous oxide semiconductors", "design": {"base": "Zn", "second": "In", "second_percent": 13, "third": "W", "third_percent": 10, "fourth": null, "fourth_percent": 0}, "nominal_atomic_percent": {"In": 5.74, "O": 55.85, "W": 4.42, "Zn": 34.0}, "method": "One cell of this glass, which learned potentials quenched from the melt and DFT then relaxed. One cell's values scatter about the glass's. Springs kept the hot anions from pairing. So fast a quench leaves more disorder than a real glass has, and the composition may really crystallise or unmix. VASP then calculated the cells in r²SCAN+rVV10 at one k-point, without spin. A cell counts as relaxed if no force is over 0.15 eV/Å. A learned potential proposes how the ions follow a strain or a field, and directions in which it slides are pinned. That can leave one cell's modulus a fifth too high. The moduli are Voigt's averages, an upper bound. Neighbours are counted within 1.32 times the cation's usual distance to its three nearest anions, and their means are over the cations. The mean bond length averages each kind of bond's median. The formation energy is from the elements' crystals and molecules, whose runs had their own cutoff and k-meshes, with no correction. The electrons' responses are plain r²SCAN's. ε∞ is from our DFT code, by perturbation theory on a 3×3×3 mesh, with the cells as VASP had relaxed them. The ions' part of κ is VASP's, with Born charges from a finite field at one k-point. The spectrum is VASP's, of independent electrons on a 3×3×3 mesh, with the empty bands raised by HSE06's shift. Tauc's line is fitted where α is 30,000 to 200,000 per cm, and no gap is given where it ends well below the cells' lowest transitions. The index is at 633 nm, from our DFT code's ε∞, with that spectrum's dispersion.", "check_against_measurements": {"summary": "Against measurements on dense films and bulk glasses of oxides and oxynitrides, this method's mean error, and its root-mean-square error in a change, were: density 1% low and 5% (45 cases); Young's modulus 18% low and 21% (29 cases); index 1% high and 3% (34 cases); dielectric constant κ 3% low and 37% (76 cases); Tauc gap 13% low and 23% (31 cases, and 1 with no value). Over amorphous materials of all sorts, they were 1% high and 2% for 50 bond lengths, and 1% high and 13% for 53 coordination numbers. No formation energy or thermal conductivity was compared. Those cases had ε∞ from VASP's finite field at one k-point, so the index and κ with our DFT code's ε∞ haven't been compared with measurements.", "properties": {"density": {"bar": "met", "least_change_taken_as_resolved": "12%"}, "Young's modulus": {"bar": "missed, with an error in a change of 21% (23% among films), against a bar of 11% and 64% for predicting no change", "least_change_taken_as_resolved": "26%"}, "refractive index": {"bar": "missed, with an error in a change of 4.1% among films, against a bar of 3.5% and 19% for predicting no change", "least_change_taken_as_resolved": "7%"}, "dielectric constant κ": {"bar": "missed, with an error in a change of 37% (45% among films), against a bar of 15% and 90% for predicting no change", "least_change_taken_as_resolved": "57%"}, "mean bond length": {"bar": "missed, with an error in a change of 2.7% among films, against a bar of 2% and 22% for predicting no change", "least_change_taken_as_resolved": "4%"}, "mean coordination number": {"bar": "missed, with an error in a change of 13% (15% among films), against a bar of 10% and 69% for predicting no change", "least_change_taken_as_resolved": "17%"}}}, "atoms_in_the_cell": {"In": 6, "O": 55, "W": 4, "Zn": 34}, "density_g_per_cm3": 6.128, "youngs_modulus_gpa": 86.66, "mean_coordination": 4.432, "mean_bond_length_angstrom": 1.993, "formation_energy_ev_per_atom": -1.695, "static_dielectric_constant": 13.733, "refractive_index": 2.125, "bulk_modulus_gpa": 91.049, "shear_modulus_gpa": 32.303, "electronic_dielectric_constant": 4.263, "hse06_gap_between_levels_at_gamma_ev": 2.747, "failures": [], "structure_from_the_learned_potential": {"cubic_cell_side_angstrom": 10.801, "positions_angstrom": {"In": [[2.149, 2.675, 8.563], [0.559, 8.173, 1.214], [10.554, 3.981, 3.185], [3.71, 7.87, 1.132], [6.38, 1.507, 6.956], [3.26, 4.778, 3.062]], "O": [[4.203, 1.376, 1.904], [1.429, 4.907, 3.994], [10.56, 7.824, 3.065], [7.885, 5.687, 9.68], [4.34, 0.384, 4.782], [9.718, 2.577, 4.584], [3.359, 6.325, 5.803], [6.946, 8.633, 10.453], [0.236, 1.953, 7.757], [0.398, 6.41, 5.828], [5.259, 5.452, 3.511], [8.956, 5.182, 3.937], [2.854, 1.393, 10.116], [5.146, 0.241, 8.223], [8.895, 10.603, 8.676], [7.784, 8.827, 3.104], [2.725, 1.143, 7.001], [6.977, 0.856, 2.913], [5.881, 5.564, 6.438], [5.078, 6.332, 0.612], [9.023, 2.737, 10.095], [9.371, 10.597, 0.647], [1.416, 8.814, 4.836], [9.449, 8.033, 8.042], [6.378, 0.878, 10.64], [1.9, 3.994, 6.809], [5.629, 8.102, 5.211], [10.528, 4.973, 1.241], [10.596, 10.65, 6.108], [7.091, 2.936, 5.433], [3.95, 9.079, 10.201], [2.928, 6.972, 2.9], [2.882, 4.166, 1.127], [2.042, 7.075, 0.065], [0.813, 3.946, 9.629], [10.169, 10.611, 3.38], [10.091, 7.654, 10.529], [4.0, 3.182, 4.199], [0.688, 2.276, 1.751], [4.632, 2.761, 6.523], [6.503, 2.908, 8.514], [1.448, 9.702, 8.689], [5.038, 8.849, 2.443], [1.609, 9.924, 1.241], [1.766, 6.602, 8.198], [3.95, 8.458, 7.346], [6.787, 8.088, 7.567], [6.203, 3.735, 0.783], [9.218, 4.625, 7.268], [3.98, 3.641, 9.198], [9.177, 8.482, 5.305], [1.771, 1.805, 4.634], [4.856, 6.401, 8.608], [7.771, 6.559, 1.7], [7.484, 0.024, 5.891]], "W": [[5.352, 7.317, 6.9], [3.421, 1.805, 5.342], [10.575, 9.469, 4.737], [1.843, 5.767, 6.578]], "Zn": [[2.402, 10.35, 10.326], [7.396, 3.802, 9.978], [5.217, 4.275, 7.838], [6.328, 6.822, 9.943], [8.657, 4.183, 5.533], [0.208, 0.426, 1.66], [4.927, 1.825, 9.546], [10.558, 3.151, 0.33], [2.634, 2.157, 1.183], [8.019, 1.589, 4.361], [1.47, 5.214, 0.152], [8.279, 0.95, 10.168], [6.39, 5.286, 1.95], [3.279, 7.533, 9.127], [4.607, 7.335, 3.819], [8.769, 7.004, 3.386], [3.372, 10.268, 7.675], [5.65, 4.14, 4.963], [1.235, 6.898, 3.951], [5.702, 9.992, 9.814], [0.216, 1.862, 5.811], [8.846, 6.274, 8.011], [6.017, 1.915, 1.496], [9.109, 6.036, 0.408], [4.778, 10.705, 2.876], [9.976, 3.413, 8.461], [6.76, 8.261, 1.564], [8.329, 10.467, 2.215], [8.42, 9.456, 7.113], [6.962, 9.457, 4.674], [8.82, 9.044, 9.949], [4.463, 4.546, 0.023], [0.414, 8.011, 8.787], [10.778, 0.08, 8.173]]}}, "structure_relaxed_by_dft": {"cubic_cell_side_angstrom": 10.705, "positions_angstrom": {"In": [[2.172, 2.645, 8.452], [0.291, 8.585, 0.848], [10.523, 4.016, 3.221], [3.553, 7.659, 1.014], [6.582, 1.561, 6.962], [3.287, 4.707, 3.086]], "O": [[4.016, 1.342, 2.005], [1.508, 4.874, 4.134], [10.443, 7.978, 2.816], [7.721, 5.531, 9.672], [4.521, 0.255, 4.745], [9.839, 2.641, 4.681], [3.409, 6.141, 5.787], [6.795, 8.468, 10.372], [0.269, 1.816, 7.79], [0.461, 6.594, 5.579], [5.251, 5.446, 3.544], [8.95, 5.241, 3.934], [2.905, 1.378, 10.009], [5.327, 0.285, 8.161], [8.615, 10.437, 8.565], [7.494, 8.889, 3.159], [2.807, 1.103, 6.92], [7.135, 0.938, 2.972], [6.005, 5.6, 6.417], [4.992, 6.193, 0.63], [8.953, 2.564, 10.088], [9.601, 10.42, 0.787], [1.597, 8.9, 4.478], [9.23, 7.849, 7.794], [6.332, 0.806, 10.677], [1.766, 3.827, 6.626], [5.47, 8.157, 5.147], [10.388, 4.89, 1.27], [10.673, 10.402, 6.19], [7.201, 3.0, 5.448], [3.874, 8.965, 10.045], [2.891, 6.811, 2.822], [2.808, 4.208, 1.138], [1.85, 7.094, 10.651], [0.84, 3.84, 9.609], [10.069, 0.007, 3.518], [9.809, 7.462, 10.342], [4.128, 3.1, 4.113], [0.741, 2.382, 1.884], [4.712, 2.699, 6.452], [6.523, 2.941, 8.496], [0.901, 9.443, 9.249], [4.781, 8.774, 2.335], [1.853, 9.938, 1.432], [1.649, 6.398, 7.959], [3.764, 8.376, 7.231], [6.61, 8.194, 7.52], [6.07, 3.584, 0.927], [9.433, 4.611, 7.246], [3.977, 3.6, 9.078], [9.204, 8.365, 5.126], [1.922, 1.608, 4.549], [4.732, 6.359, 8.472], [7.644, 6.563, 1.81], [7.481, 0.101, 5.757]], "W": [[5.283, 7.307, 6.771], [3.583, 1.718, 5.235], [10.607, 9.411, 4.68], [1.766, 5.62, 6.285]], "Zn": [[2.411, 10.268, 10.156], [7.329, 3.636, 10.105], [5.231, 4.286, 7.76], [6.156, 6.682, 9.836], [8.738, 4.26, 5.545], [0.422, 0.536, 1.943], [4.977, 1.819, 9.49], [10.466, 3.071, 0.393], [2.618, 2.244, 1.093], [8.203, 1.632, 4.397], [1.357, 5.243, 0.153], [8.257, 0.743, 10.211], [6.347, 5.207, 1.966], [3.093, 7.446, 8.924], [4.544, 7.316, 3.739], [8.661, 7.122, 3.47], [3.797, 10.236, 7.305], [5.768, 4.154, 4.919], [1.16, 6.952, 3.668], [5.627, 9.876, 9.763], [0.44, 1.848, 5.849], [8.612, 6.081, 8.015], [5.887, 1.715, 1.701], [8.949, 5.973, 0.543], [3.622, 10.303, 2.433], [9.903, 3.292, 8.467], [6.618, 8.244, 1.587], [8.39, 10.324, 2.264], [8.27, 9.308, 6.793], [6.358, 10.015, 4.289], [8.51, 8.692, 9.507], [4.404, 4.434, 0.03], [0.273, 7.666, 8.639], [10.544, 10.699, 8.237]]}}, "run_times": ["r²SCAN response to a field in our DFT code, 4 runs (99 to 103 atoms): 30 to 35 s each on one H100."]}